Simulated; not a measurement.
{"material": "MgIr₂ on Si(001)", "family": "metallic compounds on silicon and germanium", "design": {"semiconductor": "Si", "face": "(001)", "contact": "MgIr2"}, "name": "MgIr₂ on Si(001)", "semiconductor": "Si", "semiconductor_face": "(001)", "contact": "MgIr2", "contact_structure": "relaxed from COD 7222586", "contact_space_group": "P6_3/mmc", "spin": "none, so any magnetic order is left out", "terminating_element": null, "segregated_element": null, "method": "Periodic cells of alternating semiconductor and contact, each with two interfaces and its own orientation of the contact, which takes the strain. The learned potential PET-MAD chose each cell's endings and arrangement. Our DFT code then relaxed all but the semiconductor's middle in r²SCAN (PAW, 480 eV). A barrier joins r²SCAN's Fermi level to the bulk's HSE06 band edges through the electrostatic potential in that middle, with spin–orbit coupling in the valence edge. It and the interface energy are means of the cell's two interfaces. The interface energy is against the bulk semiconductor and the strained contact, whose strain energy is the learned potential's, at the chemical potentials given, which are in the middle of any range that is left free, and against the pure element for any added atoms. That with no reservoir has each cell at the potentials that favour it least, of those that the two crystals allow. A relaxation has settled once its forces are under 0.12 eV/Å and the next step promises under 0.03 eV, or once they are under 0.35 eV/Å and two steps have gained under 0.03 eV.", "check_against_measurements": {"summary": "This method failed its comparison with measurements on such contacts. Against published barriers of 12 compound contacts on Si and Ge, half of them sputtered nitrides and most with one reading, it was 0.30 eV off (root mean square). The difference between two contacts was 0.36 eV off, which is worse than the 0.26 eV of predicting none, and had the right sign in only 7 of 18 pairs that differ by 0.2 eV or more. Three of the nitrides, including the worst miss, had an amorphous layer at the interface, which the calculation lacks, but it fails without them too. SiGe and interface energies are unchecked. So these values are this method's, and aren't known to be a real contact's.", "properties": {}}, "notes": ["every interface is clean and at 0 K; the search lets the outer 3 to 4 Å of each crystal mix, which for a reactive metal can take up most or all of the contact, as that may be only 11 Å thick", "the search is short and can miss the lowest arrangement, and the barriers have no image lowering or band bending", "the k-mesh is shifted to leave out the zone's centre, so states at a band's very edge aren't sampled; a negative barrier means that the Fermi level lies in the band, and its size is rough", "VASP supplied the band edges' small steps from the k-mesh to the true extrema, and the spin–orbit shift"], "caution": "Some of these results are doubtful; see the notes after them.", "electron_barrier_eV": 0.6, "hole_barrier_eV": 0.52, "hse06_band_gap_eV": 1.12, "interface_energy_J_per_m2": -0.3, "interface_energy_with_no_reservoir_J_per_m2": -0.24, "values_are": "means over the cells", "cells_without_a_result": 0, "barrier_standard_error_eV": 0.1, "barrier_standard_error_is": "from the 0.14 eV by which such a contact's cells usually scatter", "chemical_potentials_against_the_elements_eV": {"Si": 0.0, "Mg": -0.48, "Ir": -0.24}, "cells": [{"contact_face": "(0001)", "contact_strains_percent": [5.3, 1.4], "area_angstrom2": 74.0, "formula": "Ir42Mg19Si95", "electron_barrier_eV": 0.52, "hole_barrier_eV": 0.6, "interface_energy_J_per_m2": -0.42, "rough_electron_barriers_at_the_semiconductors_upper_and_lower_faces_from_the_field_in_its_middle_eV": [0.46, 0.58], "k_mesh": [6, 2, 1], "largest_force_eV_per_angstrom": 0.064, "relaxation_settled": true, "thickest_mixed_layer_angstrom": 3.0, "contact_atoms": 61, "contact_atoms_over_3.6_angstrom_from_the_semiconductors": 29, "structure_from_the_learned_potential": {"lattice_angstrom": [[3.846, 3.846, 0.0], [-11.539, 7.693, 0.0], [4.626, 0.062, 38.404]], "species": ["Mg", "Mg", "Mg", "Ir", "Ir", "Ir", "Mg", "Mg", "Mg", "Si", "Si", "Si", "Ir", "Si", "Si", "Ir", "Ir", "Ir", "Si", "Ir", "Mg", "Si", "Si", "Ir", "Si", "Si", "Si", "Si", "Si", "Si", "Si", "Si", "Si", "Si", "Si", "Si", "Si", "Si", "Si", "Si", "Si", "Si", "Si", "Si", "Si", "Si", "Si", "Si", "Si", "Si", "Si", "Si", "Si", "Si", "Si", "Si", "Si", "Si", "Si", "Si", "Si", "Si", "Si", "Si", "Si", "Si", "Si", "Si", "Si", "Si", "Si", "Si", "Si", "Si", "Si", "Si", "Si", "Si", "Si", "Si", "Si", "Si", "Si", "Si", "Si", "Si", "Si", "Si", "Si", "Si", "Si", "Si", "Si", "Si", "Si", "Si", "Si", "Si", "Si", "Si", "Si", "Si", "Ir", "Si", "Si", "Si", "Si", "Si", "Ir", "Ir", "Si", "Ir", "Ir", "Ir", "Ir", "Si", "Ir", "Ir", "Si", "Si", "Mg", "Mg", "Mg", "Ir", "Ir", "Ir", "Mg", "Mg", "Mg", "Ir", "Ir", "Ir", "Ir", "Ir", "Ir", "Ir", "Ir", "Ir", "Mg", "Mg", "Mg", "Ir", "Ir", "Ir", "Mg", "Mg", "Mg", "Ir", "Ir", "Ir", "Ir", "Ir", "Ir", "Ir", "Ir", "Ir"], "cartesian_positions_angstrom": [[-7.326, 10.41, -16.522], [-0.883, 3.846, -16.6], [-5.952, 5.003, -16.543], [-3.05, 5.839, -15.972], [1.91, 4.855, -15.898], [-7.761, 6.918, -15.375], [-3.894, 2.939, -15.58], [1.458, 2.017, -15.499], [-4.962, 7.942, -15.264], [-1.984, 4.898, -14.19], [-0.929, 2.009, -14.135], [-9.757, 6.9, -14.029], [3.342, 3.492, -13.878], [-6.365, 5.741, -13.796], [-7.827, 8.721, -13.713], [0.134, 4.085, -13.774], [-2.62, 7.155, -13.517], [-4.163, 4.798, -13.439], [-0.472, 6.349, -12.855], [-4.519, 9.242, -12.669], [1.505, 2.26, -12.425], [-4.489, 6.902, -12.078], [-9.125, 7.495, -11.793], [-6.805, 7.711, -11.769], [-7.64, 11.487, -11.551], [-0.65, 3.868, -11.488], [-3.097, 4.025, -11.386], [-7.679, 5.86, -10.388], [-7.552, 9.469, -10.292], [-0.058, 5.812, -10.228], [-0.087, 1.897, -10.173], [-3.834, 5.812, -10.083], [-9.574, 9.58, -8.93], [-5.82, 5.708, -8.884], [-5.692, 9.64, -8.873], [-1.985, 1.894, -8.826], [-1.906, 5.9, -8.774], [1.926, 3.796, -7.507], [-5.762, 7.682, -7.544], [-1.925, 3.875, -7.509], [-9.608, 7.699, -7.495], [-5.78, 3.903, -7.393], [3.851, 3.844, -6.133], [-3.882, 7.687, -6.108], [-7.677, 7.7, -6.142], [0.002, 3.834, -6.136], [-3.827, 3.862, -6.106], [0.0, 1.923, -4.76], [-7.693, 5.77, -4.76], [-7.693, 9.616, -4.76], [0.0, 5.77, -4.76], [-3.846, 5.77, -4.76], [-5.77, 9.616, -3.4], [-1.923, 5.77, -3.4], [-5.77, 5.77, -3.4], [1.923, 1.923, -3.4], [-1.923, 1.923, -3.4], [-9.616, 7.693, -2.04], [-1.923, 7.693, -2.04], [-5.77, 7.693, -2.04], [1.923, 3.846, -2.04], [-1.923, 3.846, -2.04], [-3.846, 7.693, -0.68], [0.0, 3.846, -0.68], [-3.846, 3.846, -0.68], [-7.693, 7.693, -0.68], [3.846, 3.846, -0.68], [-7.693, 5.77, 0.68], [0.0, 5.77, 0.68], [-3.846, 5.77, 0.68], [-7.693, 9.616, 0.68], [0.0, 1.923, 0.68], [-1.923, 5.77, 2.04], [1.923, 1.923, 2.04], [-1.923, 1.923, 2.04], [-5.77, 5.77, 2.04], [-5.77, 9.616, 2.04], [-1.923, 7.693, 3.4], [1.923, 3.846, 3.4], [-1.923, 3.846, 3.4], [-5.77, 7.693, 3.4], [-9.616, 7.693, 3.4], [0.0, 3.846, 4.76], [-7.693, 7.693, 4.76], [3.846, 3.846, 4.76], [-3.846, 3.846, 4.76], [-3.846, 7.693, 4.76], [0.037, 5.764, 6.077], [-7.658, 9.606, 6.172], [-0.069, 1.926, 6.05], [-3.851, 5.772, 6.128], [-7.709, 5.776, 6.224], [1.831, 1.963, 7.347], [-1.859, 5.711, 7.399], [-1.934, 1.899, 7.475], [-5.745, 5.751, 7.538], [-5.774, 9.652, 7.699], [1.833, 3.797, 8.735], [-1.834, 3.823, 8.787], [-9.873, 7.87, 8.802], [-1.729, 7.557, 8.822], [-5.974, 8.245, 9.664], [-5.295, 5.979, 9.833], [-8.25, 8.559, 10.298], [-3.637, 4.023, 10.288], [-0.102, 3.791, 10.34], [-3.266, 7.153, 10.453], [-10.972, 7.83, 10.947], [2.205, 3.278, 10.967], [-0.849, 5.893, 11.209], [-6.951, 6.019, 11.431], [-4.828, 8.242, 11.84], [-0.323, 2.143, 12.087], [-8.866, 7.095, 12.168], [-7.19, 9.444, 12.181], [1.142, 4.987, 12.182], [-3.622, 5.651, 12.213], [-5.942, 4.172, 12.518], [-9.679, 9.324, 12.632], [-3.597, 3.412, 12.767], [-6.341, 6.714, 13.974], [-1.516, 5.164, 13.872], [3.64, 3.792, 13.905], [-2.273, 2.163, 14.211], [-3.604, 7.315, 14.444], [-8.48, 8.639, 14.452], [-5.54, 9.566, 14.813], [0.542, 2.962, 14.871], [-4.527, 4.468, 15.096], [-2.433, 6.195, 16.416], [-1.148, 1.047, 16.381], [-7.512, 7.421, 16.517], [-1.826, 3.75, 16.376], [-8.133, 10.187, 16.436], [-6.982, 4.988, 16.524], [0.012, 5.579, 16.334], [-10.198, 8.151, 16.409], [-5.079, 6.862, 16.594], [0.708, 3.059, 17.785], [-5.674, 9.441, 17.916], [-4.461, 4.339, 18.008], [-2.374, 2.225, 18.364], [-8.653, 8.663, 18.432], [-3.472, 7.265, 18.604], [-1.458, 5.186, 18.944], [3.699, 3.948, 18.913], [-6.544, 6.437, 19.059], [1.043, 4.487, 20.34], [-9.158, 7.076, 20.403], [-3.969, 5.788, 20.68], [-0.782, 2.642, 20.371], [-7.153, 9.108, 20.467], [-2.035, 7.764, 20.775], [1.672, 2.077, 20.353], [-4.705, 8.463, 20.489], [-3.451, 3.346, 20.422]]}, "structure_relaxed_in_r2scan": {"lattice_angstrom": [[3.846, 3.846, 0.0], [-11.539, 7.693, 0.0], [4.645, 0.023, 38.453]], "species": ["Mg", "Mg", "Mg", "Ir", "Ir", "Ir", "Mg", "Mg", "Mg", "Si", "Si", "Si", "Ir", "Si", "Si", "Ir", "Ir", "Ir", "Si", "Ir", "Mg", "Si", "Si", "Ir", "Si", "Si", "Si", "Si", "Si", "Si", "Si", "Si", "Si", "Si", "Si", "Si", "Si", "Si", "Si", "Si", "Si", "Si", "Si", "Si", "Si", "Si", "Si", "Si", "Si", "Si", "Si", "Si", "Si", "Si", "Si", "Si", "Si", "Si", "Si", "Si", "Si", "Si", "Si", "Si", "Si", "Si", "Si", "Si", "Si", "Si", "Si", "Si", "Si", "Si", "Si", "Si", "Si", "Si", "Si", "Si", "Si", "Si", "Si", "Si", "Si", "Si", "Si", "Si", "Si", "Si", "Si", "Si", "Si", "Si", "Si", "Si", "Si", "Si", "Si", "Si", "Si", "Si", "Ir", "Si", "Si", "Si", "Si", "Si", "Ir", "Ir", "Si", "Ir", "Ir", "Ir", "Ir", "Si", "Ir", "Ir", "Si", "Si", "Mg", "Mg", "Mg", "Ir", "Ir", "Ir", "Mg", "Mg", "Mg", "Ir", "Ir", "Ir", "Ir", "Ir", "Ir", "Ir", "Ir", "Ir", "Mg", "Mg", "Mg", "Ir", "Ir", "Ir", "Mg", "Mg", "Mg", "Ir", "Ir", "Ir", "Ir", "Ir", "Ir", "Ir", "Ir", "Ir"], "cartesian_positions_angstrom": [[-7.261, 10.531, -16.536], [-0.873, 3.858, -16.599], [-5.961, 5.023, -16.538], [-3.076, 5.835, -15.948], [1.917, 4.845, -15.932], [-7.734, 6.888, -15.309], [-3.876, 2.948, -15.602], [1.545, 2.098, -15.557], [-4.928, 7.93, -15.23], [-1.99, 4.907, -14.19], [-0.858, 1.964, -14.208], [-9.719, 6.926, -13.978], [3.386, 3.468, -13.88], [-6.35, 5.737, -13.714], [-7.756, 8.706, -13.687], [0.118, 4.06, -13.813], [-2.605, 7.159, -13.494], [-4.181, 4.785, -13.441], [-0.426, 6.322, -12.932], [-4.539, 9.246, -12.648], [1.492, 2.213, -12.488], [-4.49, 6.887, -12.09], [-9.098, 7.505, -11.718], [-6.774, 7.709, -11.69], [-7.631, 11.495, -11.55], [-0.614, 3.857, -11.498], [-3.073, 3.942, -11.387], [-7.721, 5.854, -10.366], [-7.571, 9.5, -10.258], [-0.028, 5.784, -10.212], [-0.083, 1.898, -10.166], [-3.858, 5.754, -10.11], [-9.579, 9.588, -8.919], [-5.83, 5.706, -8.872], [-5.715, 9.623, -8.844], [-1.976, 1.883, -8.803], [-1.913, 5.898, -8.803], [1.927, 3.792, -7.484], [-5.772, 7.671, -7.526], [-1.931, 3.878, -7.52], [-9.613, 7.699, -7.488], [-5.791, 3.887, -7.398], [3.851, 3.844, -6.124], [-3.884, 7.683, -6.105], [-7.685, 7.699, -6.134], [-0.009, 3.837, -6.135], [-3.83, 3.861, -6.112], [0.0, 1.923, -4.76], [-7.693, 5.77, -4.76], [-7.693, 9.616, -4.76], [0.0, 5.77, -4.76], [-3.846, 5.77, -4.76], [-5.77, 9.616, -3.4], [-1.923, 5.77, -3.4], [-5.77, 5.77, -3.4], [1.923, 1.923, -3.4], [-1.923, 1.923, -3.4], [-9.616, 7.693, -2.04], [-1.923, 7.693, -2.04], [-5.77, 7.693, -2.04], [1.923, 3.846, -2.04], [-1.923, 3.846, -2.04], [-3.846, 7.693, -0.68], [0.0, 3.846, -0.68], [-3.846, 3.846, -0.68], [-7.693, 7.693, -0.68], [3.846, 3.846, -0.68], [-7.693, 5.77, 0.68], [0.0, 5.77, 0.68], [-3.846, 5.77, 0.68], [-7.693, 9.616, 0.68], [0.0, 1.923, 0.68], [-1.923, 5.77, 2.04], [1.923, 1.923, 2.04], [-1.923, 1.923, 2.04], [-5.77, 5.77, 2.04], [-5.77, 9.616, 2.04], [-1.923, 7.693, 3.4], [1.923, 3.846, 3.4], [-1.923, 3.846, 3.4], [-5.77, 7.693, 3.4], [-9.616, 7.693, 3.4], [0.0, 3.846, 4.76], [-7.693, 7.693, 4.76], [3.846, 3.846, 4.76], [-3.846, 3.846, 4.76], [-3.846, 7.693, 4.76], [0.052, 5.761, 6.087], [-7.659, 9.606, 6.164], [-0.063, 1.927, 6.055], [-3.841, 5.771, 6.13], [-7.719, 5.786, 6.2], [1.84, 1.965, 7.351], [-1.848, 5.696, 7.403], [-1.912, 1.889, 7.503], [-5.761, 5.76, 7.502], [-5.774, 9.657, 7.666], [1.757, 3.781, 8.768], [-1.842, 3.82, 8.823], [-9.879, 7.863, 8.79], [-1.764, 7.59, 8.754], [-5.998, 8.221, 9.567], [-5.242, 5.97, 9.808], [-8.228, 8.578, 10.26], [-3.682, 4.008, 10.276], [-0.123, 3.785, 10.411], [-3.238, 7.157, 10.43], [-10.984, 7.803, 10.9], [2.182, 3.241, 11.005], [-0.842, 5.908, 11.233], [-6.94, 6.012, 11.371], [-4.859, 8.329, 11.674], [-0.344, 2.067, 12.031], [-8.847, 7.099, 12.106], [-7.185, 9.461, 12.169], [1.207, 5.098, 12.111], [-3.636, 5.681, 12.215], [-5.936, 4.178, 12.485], [-9.717, 9.253, 12.638], [-3.634, 3.456, 12.806], [-6.25, 6.757, 13.913], [-1.508, 5.123, 13.866], [3.536, 3.806, 13.908], [-2.322, 2.163, 14.193], [-3.561, 7.273, 14.425], [-8.34, 8.691, 14.38], [-5.461, 9.617, 14.793], [0.469, 2.933, 14.842], [-4.52, 4.454, 15.155], [-2.434, 6.209, 16.423], [-1.149, 1.087, 16.376], [-7.523, 7.453, 16.464], [-1.8, 3.755, 16.394], [-8.101, 10.184, 16.403], [-6.972, 4.983, 16.528], [0.043, 5.608, 16.322], [-10.157, 8.191, 16.32], [-5.056, 6.832, 16.583], [0.732, 3.072, 17.793], [-5.672, 9.425, 17.902], [-4.471, 4.339, 18.08], [-2.374, 2.224, 18.386], [-8.671, 8.704, 18.423], [-3.44, 7.256, 18.653], [-1.434, 5.166, 18.962], [3.709, 3.966, 18.91], [-6.568, 6.461, 19.057], [1.036, 4.509, 20.401], [-9.166, 7.083, 20.378], [-3.95, 5.813, 20.786], [-0.813, 2.636, 20.432], [-7.179, 9.107, 20.477], [-2.067, 7.76, 20.865], [1.673, 2.046, 20.393], [-4.696, 8.477, 20.5], [-3.457, 3.35, 20.499]]}}, {"contact_face": "(10-10)", "contact_strains_percent": [5.3, -2.8], "area_angstrom2": 88.8, "formula": "Ir49Mg24Si99", "electron_barrier_eV": 0.68, "hole_barrier_eV": 0.44, "interface_energy_J_per_m2": -0.18, "depth_of_the_deepest_atom_whose_bonding_differs_from_the_bulks_angstrom": 5.4, "k_mesh": [6, 2, 1], "largest_force_eV_per_angstrom": 0.096, "relaxation_settled": true, "thickest_mixed_layer_angstrom": 2.5, "contact_atoms": 73, "contact_atoms_over_3.6_angstrom_from_the_semiconductors": 39, "structure_from_the_learned_potential": {"lattice_angstrom": [[3.846, 3.846, 0.0], [-11.539, 11.539, 0.0], [-0.145, -0.254, 34.909]], "species": ["Ir", "Ir", "Ir", "Ir", "Mg", "Mg", "Mg", "Mg", "Ir", "Ir", "Mg", "Mg", "Mg", "Ir", "Mg", "Ir", "Si", "Ir", "Si", "Ir", "Si", "Ir", "Si", "Si", "Si", "Si", "Ir", "Ir", "Si", "Si", "Ir", "Si", "Si", "Si", "Si", "Si", "Si", "Si", "Si", "Si", "Si", "Si", "Si", "Si", "Si", "Si", "Si", "Si", "Si", "Si", "Si", "Si", "Si", "Si", "Si", "Si", "Si", "Si", "Si", "Si", "Si", "Si", "Si", "Si", "Si", "Si", "Si", "Si", "Si", "Si", "Si", "Si", "Si", "Si", "Si", "Si", "Si", "Si", "Si", "Si", "Si", "Si", "Si", "Si", "Si", "Si", "Si", "Si", "Si", "Si", "Si", "Si", "Si", "Si", "Si", "Si", "Si", "Si", "Si", "Si", "Si", "Si", "Si", "Si", "Si", "Si", "Si", "Si", "Si", "Si", "Si", "Si", "Ir", "Si", "Ir", "Ir", "Si", "Si", "Si", "Si", "Si", "Si", "Si", "Ir", "Si", "Ir", "Ir", "Ir", "Ir", "Ir", "Mg", "Mg", "Mg", "Mg", "Ir", "Ir", "Mg", "Mg", "Mg", "Mg", "Ir", "Ir", "Ir", "Ir", "Ir", "Ir", "Ir", "Ir", "Ir", "Ir", "Ir", "Ir", "Mg", "Mg", "Mg", "Mg", "Ir", "Ir", "Ir", "Ir", "Mg", "Mg", "Mg", "Mg", "Ir", "Ir", "Ir", "Ir", "Ir", "Ir", "Ir", "Ir"], "cartesian_positions_angstrom": [[-2.235, 2.509, -15.514], [-0.177, 4.576, -15.503], [-8.102, 8.268, -15.433], [-6.016, 10.346, -15.398], [-3.314, 9.443, -14.827], [2.564, 3.589, -14.873], [-1.133, 7.258, -14.779], [-6.866, 13.11, -14.794], [-9.812, 12.225, -14.552], [-4.216, 6.424, -14.358], [-6.066, 8.265, -13.576], [-0.124, 2.43, -13.586], [-2.268, 4.504, -13.544], [0.825, 5.262, -13.27], [-7.983, 10.546, -13.317], [-5.111, 11.279, -13.021], [-3.284, 7.311, -12.462], [-8.636, 13.234, -12.416], [-5.102, 5.402, -12.356], [-10.774, 11.539, -12.07], [2.242, 3.935, -12.044], [-1.106, 6.742, -11.948], [-6.191, 13.044, -11.9], [-3.328, 10.451, -11.552], [-0.283, 4.347, -11.404], [-5.794, 9.9, -11.324], [-1.457, 2.396, -11.11], [-7.725, 8.845, -10.809], [0.93, 1.954, -10.773], [-3.234, 4.029, -10.775], [-3.734, 6.263, -10.373], [-7.614, 13.947, -10.175], [-3.884, 8.714, -9.956], [-0.152, 5.874, -9.696], [-9.392, 9.491, -9.132], [-5.637, 5.751, -8.951], [-6.051, 9.411, -8.947], [-1.84, 2.046, -8.789], [-9.456, 13.543, -8.772], [-2.189, 5.872, -8.613], [-5.818, 11.462, -7.645], [-9.517, 11.456, -7.625], [-5.872, 7.591, -7.485], [1.97, 3.924, -7.458], [-1.904, 7.802, -7.385], [-1.924, 3.899, -7.376], [-7.786, 7.658, -6.155], [-7.671, 11.531, -6.163], [-3.842, 3.842, -6.054], [-3.896, 7.719, -6.134], [-11.452, 11.533, -6.167], [0.038, 3.87, -6.099], [-7.693, 9.616, -4.76], [-7.693, 13.462, -4.76], [-3.846, 5.77, -4.76], [-3.846, 9.616, -4.76], [0.0, 1.923, -4.76], [0.0, 5.77, -4.76], [-5.77, 5.77, -3.4], [-5.77, 9.616, -3.4], [-1.923, 1.923, -3.4], [-1.923, 5.77, -3.4], [-9.616, 9.616, -3.4], [-9.616, 13.462, -3.4], [-5.77, 7.693, -2.04], [-5.77, 11.539, -2.04], [-1.923, 3.846, -2.04], [-1.923, 7.693, -2.04], [-9.616, 11.539, -2.04], [1.923, 3.846, -2.04], [-3.846, 3.846, -0.68], [-3.846, 7.693, -0.68], [-11.539, 11.539, -0.68], [0.0, 3.846, -0.68], [-7.693, 7.693, -0.68], [-7.693, 11.539, -0.68], [-3.846, 5.77, 0.68], [-3.846, 9.616, 0.68], [0.0, 1.923, 0.68], [0.0, 5.77, 0.68], [-7.693, 9.616, 0.68], [-7.693, 13.462, 0.68], [-1.923, 1.923, 2.04], [-1.923, 5.77, 2.04], [-9.616, 9.616, 2.04], [-9.616, 13.462, 2.04], [-5.77, 5.77, 2.04], [-5.77, 9.616, 2.04], [-1.923, 3.846, 3.4], [-1.923, 7.693, 3.4], [-9.616, 11.539, 3.4], [1.923, 3.846, 3.4], [-5.77, 7.693, 3.4], [-5.77, 11.539, 3.4], [-11.539, 11.539, 4.76], [0.0, 3.846, 4.76], [-7.693, 7.693, 4.76], [-7.693, 11.539, 4.76], [-3.846, 3.846, 4.76], [-3.846, 7.693, 4.76], [2.027, 5.014, 6.88], [0.307, 1.964, 6.218], [-0.06, 5.73, 6.028], [-7.674, 9.609, 6.173], [-7.93, 13.493, 6.174], [-3.877, 5.791, 6.089], [-3.854, 9.629, 6.191], [-1.97, 5.326, 7.354], [-5.691, 6.587, 7.354], [-2.621, 3.128, 8.188], [-9.75, 9.592, 7.386], [-5.865, 9.004, 7.704], [1.958, 2.764, 7.908], [-5.449, 11.498, 8.587], [-1.017, 6.545, 9.121], [-3.667, 9.696, 8.701], [-5.171, 5.072, 9.261], [1.138, 4.591, 9.053], [-7.383, 14.649, 8.966], [-3.281, 7.382, 9.296], [-2.454, 4.94, 10.34], [0.293, 2.187, 9.898], [-8.604, 10.283, 10.069], [-2.163, 2.547, 10.478], [-6.097, 7.459, 10.192], [-6.273, 9.844, 10.067], [-0.222, 4.346, 10.835], [-8.295, 8.019, 10.635], [-4.294, 6.251, 11.149], [-10.248, 11.754, 10.896], [-7.11, 12.68, 11.501], [-1.181, 7.16, 11.78], [2.405, 3.453, 11.591], [-3.548, 9.107, 11.643], [0.74, 5.425, 12.823], [-5.406, 10.799, 12.705], [-0.29, 2.268, 12.916], [-2.41, 4.371, 13.118], [-8.246, 10.05, 12.919], [-6.129, 7.976, 13.016], [-10.921, 11.027, 13.427], [-5.181, 5.313, 13.641], [-9.17, 12.82, 13.428], [-3.375, 7.052, 13.629], [-6.712, 12.399, 14.286], [-0.88, 6.691, 14.437], [2.036, 3.784, 14.343], [-3.836, 9.508, 14.386], [-0.388, 4.246, 15.054], [-6.304, 9.956, 15.086], [-2.274, 2.359, 15.158], [-8.15, 8.095, 15.018], [-9.016, 10.878, 15.779], [-3.226, 5.158, 15.892], [0.486, 1.457, 15.767], [-5.342, 7.219, 15.864], [-8.101, 13.841, 15.796], [-2.369, 8.112, 15.934], [-1.312, 3.363, 17.178], [-7.229, 9.003, 17.188], [-0.491, 6.283, 17.258], [-6.315, 12.006, 17.216], [1.628, 4.159, 17.209], [-4.229, 9.927, 17.24], [-9.012, 12.925, 17.952], [-3.298, 7.18, 18.086], [-11.032, 10.924, 17.964], [-5.289, 5.164, 18.079], [-8.608, 10.485, 18.725], [-2.824, 4.739, 18.693], [0.09, 1.834, 18.651], [-5.742, 7.622, 18.676]]}, "structure_relaxed_in_r2scan": {"lattice_angstrom": [[3.846, 3.846, 0.0], [-11.539, 11.539, 0.0], [-0.095, -0.179, 34.869]], "species": ["Ir", "Ir", "Ir", "Ir", "Mg", "Mg", "Mg", "Mg", "Ir", "Ir", "Mg", "Mg", "Mg", "Ir", "Mg", "Ir", "Si", "Ir", "Si", "Ir", "Si", "Ir", "Si", "Si", "Si", "Si", "Ir", "Ir", "Si", "Si", "Ir", "Si", "Si", "Si", "Si", "Si", "Si", "Si", "Si", "Si", "Si", "Si", "Si", "Si", "Si", "Si", "Si", "Si", "Si", "Si", "Si", "Si", "Si", "Si", "Si", "Si", "Si", "Si", "Si", "Si", "Si", "Si", "Si", "Si", "Si", "Si", "Si", "Si", "Si", "Si", "Si", "Si", "Si", "Si", "Si", "Si", "Si", "Si", "Si", "Si", "Si", "Si", "Si", "Si", "Si", "Si", "Si", "Si", "Si", "Si", "Si", "Si", "Si", "Si", "Si", "Si", "Si", "Si", "Si", "Si", "Si", "Si", "Si", "Si", "Si", "Si", "Si", "Si", "Si", "Si", "Si", "Si", "Ir", "Si", "Ir", "Ir", "Si", "Si", "Si", "Si", "Si", "Si", "Si", "Ir", "Si", "Ir", "Ir", "Ir", "Ir", "Ir", "Mg", "Mg", "Mg", "Mg", "Ir", "Ir", "Mg", "Mg", "Mg", "Mg", "Ir", "Ir", "Ir", "Ir", "Ir", "Ir", "Ir", "Ir", "Ir", "Ir", "Ir", "Ir", "Mg", "Mg", "Mg", "Mg", "Ir", "Ir", "Ir", "Ir", "Mg", "Mg", "Mg", "Mg", "Ir", "Ir", "Ir", "Ir", "Ir", "Ir", "Ir", "Ir"], "cartesian_positions_angstrom": [[-2.301, 2.43, -15.496], [-0.246, 4.495, -15.45], [-8.133, 8.218, -15.377], [-6.065, 10.273, -15.362], [-3.384, 9.381, -14.814], [2.488, 3.501, -14.834], [-1.154, 7.186, -14.776], [-6.916, 13.031, -14.785], [-9.83, 12.197, -14.487], [-4.289, 6.336, -14.398], [-6.09, 8.193, -13.559], [-0.228, 2.344, -13.554], [-2.331, 4.455, -13.504], [0.724, 5.238, -13.244], [-7.965, 10.518, -13.239], [-5.14, 11.244, -13.008], [-3.327, 7.184, -12.533], [-8.614, 13.17, -12.415], [-5.159, 5.415, -12.338], [-10.844, 11.549, -12.002], [2.173, 3.886, -12.002], [-1.11, 6.808, -11.989], [-6.222, 13.026, -11.924], [-3.33, 10.482, -11.516], [-0.192, 4.268, -11.306], [-5.694, 9.756, -11.329], [-1.545, 2.405, -11.094], [-7.713, 8.858, -10.788], [0.883, 1.994, -10.757], [-3.252, 4.049, -10.786], [-3.738, 6.263, -10.377], [-7.638, 13.882, -10.177], [-3.886, 8.717, -9.927], [-0.152, 5.868, -9.687], [-9.422, 9.499, -9.127], [-5.628, 5.773, -8.939], [-6.074, 9.429, -8.932], [-1.854, 2.055, -8.754], [-9.493, 13.538, -8.765], [-2.191, 5.898, -8.599], [-5.813, 11.465, -7.646], [-9.524, 11.452, -7.618], [-5.855, 7.601, -7.484], [1.981, 3.926, -7.452], [-1.882, 7.825, -7.383], [-1.899, 3.92, -7.375], [-7.778, 7.662, -6.154], [-7.667, 11.537, -6.161], [-3.828, 3.845, -6.052], [-3.886, 7.72, -6.129], [-11.448, 11.528, -6.159], [0.048, 3.876, -6.091], [-7.693, 9.616, -4.76], [-7.693, 13.462, -4.76], [-3.846, 5.77, -4.76], [-3.846, 9.616, -4.76], [0.0, 1.923, -4.76], [0.0, 5.77, -4.76], [-5.77, 5.77, -3.4], [-5.77, 9.616, -3.4], [-1.923, 1.923, -3.4], [-1.923, 5.77, -3.4], [-9.616, 9.616, -3.4], [-9.616, 13.462, -3.4], [-5.77, 7.693, -2.04], [-5.77, 11.539, -2.04], [-1.923, 3.846, -2.04], [-1.923, 7.693, -2.04], [-9.616, 11.539, -2.04], [1.923, 3.846, -2.04], [-3.846, 3.846, -0.68], [-3.846, 7.693, -0.68], [-11.539, 11.539, -0.68], [0.0, 3.846, -0.68], [-7.693, 7.693, -0.68], [-7.693, 11.539, -0.68], [-3.846, 5.77, 0.68], [-3.846, 9.616, 0.68], [0.0, 1.923, 0.68], [0.0, 5.77, 0.68], [-7.693, 9.616, 0.68], [-7.693, 13.462, 0.68], [-1.923, 1.923, 2.04], [-1.923, 5.77, 2.04], [-9.616, 9.616, 2.04], [-9.616, 13.462, 2.04], [-5.77, 5.77, 2.04], [-5.77, 9.616, 2.04], [-1.923, 3.846, 3.4], [-1.923, 7.693, 3.4], [-9.616, 11.539, 3.4], [1.923, 3.846, 3.4], [-5.77, 7.693, 3.4], [-5.77, 11.539, 3.4], [-11.539, 11.539, 4.76], [0.0, 3.846, 4.76], [-7.693, 7.693, 4.76], [-7.693, 11.539, 4.76], [-3.846, 3.846, 4.76], [-3.846, 7.693, 4.76], [2.053, 5.08, 6.894], [0.326, 1.979, 6.211], [-0.039, 5.729, 5.988], [-7.663, 9.606, 6.166], [-7.911, 13.502, 6.167], [-3.816, 5.786, 6.138], [-3.852, 9.628, 6.174], [-1.88, 5.343, 7.391], [-5.736, 6.586, 7.276], [-2.55, 3.142, 8.221], [-9.738, 9.589, 7.375], [-5.84, 8.971, 7.662], [2.006, 2.82, 7.883], [-5.43, 11.475, 8.537], [-0.953, 6.54, 9.205], [-3.64, 9.667, 8.747], [-5.165, 5.055, 9.234], [1.084, 4.646, 9.016], [-7.398, 14.666, 9.003], [-3.19, 7.378, 9.358], [-2.39, 4.914, 10.388], [0.367, 2.16, 9.899], [-8.618, 10.31, 10.041], [-2.107, 2.536, 10.516], [-6.126, 7.444, 10.184], [-6.296, 9.819, 9.975], [-0.148, 4.306, 10.868], [-8.343, 8.047, 10.588], [-4.297, 6.233, 11.097], [-10.232, 11.737, 10.971], [-7.145, 12.681, 11.474], [-1.158, 7.163, 11.804], [2.431, 3.48, 11.582], [-3.567, 9.11, 11.642], [0.736, 5.428, 12.848], [-5.412, 10.83, 12.662], [-0.253, 2.282, 12.913], [-2.418, 4.402, 13.132], [-8.284, 10.065, 12.919], [-6.113, 7.96, 13.014], [-10.919, 11.038, 13.452], [-5.194, 5.325, 13.596], [-9.159, 12.854, 13.355], [-3.372, 7.056, 13.592], [-6.722, 12.393, 14.26], [-0.854, 6.715, 14.447], [2.059, 3.813, 14.344], [-3.868, 9.522, 14.36], [-0.361, 4.283, 15.066], [-6.339, 9.93, 15.031], [-2.217, 2.419, 15.127], [-8.182, 8.086, 14.985], [-9.023, 10.862, 15.801], [-3.218, 5.166, 15.889], [0.492, 1.465, 15.768], [-5.372, 7.234, 15.865], [-8.105, 13.82, 15.772], [-2.384, 8.137, 15.869], [-1.313, 3.364, 17.208], [-7.254, 9.012, 17.179], [-0.506, 6.292, 17.235], [-6.338, 12.0, 17.192], [1.64, 4.154, 17.188], [-4.23, 9.932, 17.223], [-9.025, 12.901, 17.947], [-3.314, 7.184, 18.043], [-11.056, 10.914, 17.973], [-5.306, 5.159, 18.044], [-8.626, 10.488, 18.742], [-2.848, 4.742, 18.68], [0.092, 1.812, 18.65], [-5.751, 7.632, 18.67]]}}], "notes_on_the_results": {"notes": ["in all of its cells the two crystals have mixed, so the interface isn't abrupt: the barrier there is that of the mixed layer found, and not of the contact's own crystal and face, and the interface energy includes the heat of that reaction, as far as this thin cell and short search let it go", "the search could add or remove atoms at the chemical potentials given, as if from a reservoir, and the interface energy includes what that gained; had the two crystals been their only source, with pure elements left over, the same cells would give −0.24 J/m², or less if those elements reacted in turn"]}, "run_times": ["structure search with the learned potential PET-MAD, 2 runs (156 to 172 atoms): 670 to 1,155 s each on 16 vCPUs (AMD EPYC).", "r²SCAN relaxation in our DFT code, 2 runs (156 to 172 atoms): 369 to 411 s each on 16 vCPUs (AMD EPYC).", "r²SCAN single point in our DFT code (156 atoms): 436 s on 16 vCPUs (AMD EPYC).", "r²SCAN single point in our DFT code (172 atoms): 158 s on 16 vCPUs (AMD EPYC)."]}